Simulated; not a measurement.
{"formula": "InAlSb2", "space_group": "I-42d", "property": "point defect", "of": {"defect": "C on Sb's site"}, "method": {"name": "r²SCAN+rVV10 supercell at one k-point, searched from several starting structures in PBEsol, corrected for its size, and set against HSE06's band edges", "program": "VASP 6.6.1, with our DFT code for the band edges and the permittivity, and pydefect 0.10.1 for the correction", "known_error": "Twenty-four acceptors' levels were 0.26 eV from measured ones on average, and mostly too deep; formation energies were 0.5 eV off for Schottky and Frenkel pairs, nearly all in halides, and a like calculation of neutral oxygen vacancies was 0.8 eV off."}, "notes": ["Charges from +1 to −1 were calculated, in a supercell of 48 atoms whose images lie 11.8 Å apart. There, at one mean-value k-point, away from Γ, VASP relaxed eight defect structures with PBEsol, and then, with r²SCAN+rVV10, the best at each charge that the defect held. A relaxation stops, often at its first step in the second functional, once it is predicted to gain under 4 meV more in the first or 8 meV in the second, and that gain is counted. One that runs out of steps may have up to 50 meV left. The size correction (after Kumagai and Oba) uses a static permittivity of 13.6 to 13.8 by axis.", "Only the nearest neighbours are listed, so longer bonds may be left out.", "The remaining notes are on the crystal's structure and ground state.", "Without spin–orbit coupling, a narrow gap in r²SCAN+rVV10 of a compound of Sb, Te, Hg or Tl can be too wide as well as too narrow.", "With spin–orbit coupling a gap in r²SCAN+rVV10 is usually too narrow, so it needn't be nearer the real one than the gap without."], "caution": "Some of these results are doubtful; see the notes after them.", "values": {"host_band_gap_eV": 1.33, "stable_charges": [0, -1], "transition_levels": [{"charges": "0/-1", "above_valence_band_eV": 0.03, "below_conduction_band_eV": 1.3, "kind": "shallow acceptor"}], "formation_energy_with_fermi_level_at_valence_band_top_eV": {"0": 2.77, "-1": 2.79}, "formation_energy_with_fermi_level_in_mid_gap_eV": 2.13, "growth_for_these_energies": {"favours_the_defect": "most", "chemical_potentials_from_elements_at_0_K_eV": {"C": 0.0, "Sb": -0.09}, "in_equilibrium_with": ["elemental C", "solid InSb from the Materials Project", "solid Al₄C₃ from the Materials Project"]}}, "structure": {"cell": {"a": 6.335, "c": 12.634}, "sites": [["In", "4a", 0, 0, 0], ["Al", "4b", 0, 0, 0.5], ["Sb", "8d", 0.271, 0.25, 0.125]], "relaxed_in": "r²SCAN+rVV10", "starting_structure": "a calculated one from the Alexandria database"}, "ground_state": {"method": "r²SCAN+rVV10", "program": "our DFT code", "energy_above_hull_meV_per_atom": 0, "magnetic_order": "none"}, "notes_on_the_results": {"notes": ["Aligned by the mean electrostatic potential, HSE06's valence-band top lies 0.17 eV below r²SCAN+rVV10's, and its conduction-band bottom 0.07 eV above r²SCAN+rVV10's, whose gap is 1.09 eV with the supercell's settings. These values leave out spin–orbit coupling, which narrows the ground state's gap by 0.20 eV. Unless it is said below, a deep level stays put while those edges move, so its depth changes by that edge's shift.", "The level (0/−1) is shallow: no deeper state of its hole was found by a search that began in PBEsol, and a hydrogen-like model with a calculated band mass of 0.36 free-electron masses binds it by roughly 0.026 eV.", "At a charge of −1, it has 2 Al at 2.01 Å and 2 In at 2.31 Å, where Sb had 2 Al at 2.67 Å and 2 In at 2.82 Å.", "With the Fermi level at the valence-band top, the formation energy is 4.34 eV at a charge of +1. By these runs that charge is never stable, and in a larger cell the defect may not keep it."]}, "run_times": {"this_property": ["Our DFT code, r²SCAN single point, 2 runs (8 atoms): 6 s (36 k-points) and 11 s (147 k-points) on 4 vCPUs (AMD EPYC).", "Our DFT code, r²SCAN single point with band energies, 3 runs (8 atoms): from 6 s (36 k-points, bands at 7 k-points) to 11 s (36 k-points, bands at 39 k-points) on 4 vCPUs (AMD EPYC), summing to 26 s.", "Our DFT code, HSE06 single point with band energies (8 atoms, 75 k-points, bands at 2 k-points): 57 s on 16 vCPUs (AMD EPYC).", "Our DFT code, r²SCAN DFPT Γ-point phonons, permittivity and Born charges with their ground state (8 atoms, 5×5×5 k-mesh, further k-points of its own for the field's response): 41 s on 16 vCPUs (AMD EPYC).", "pydefect, finite-size charge corrections, 7 runs: 2 to 3 s each on 4 vCPUs (AMD EPYC), summing to 16 s.", "Its runs, timed or not, include those on the perfect crystal, and any on an element, but not those behind its hull of competing phases."]}}